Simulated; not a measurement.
{"formula": "VMoIr2", "space_group": "P4/mmm", "property": "Bader charges", "method": {"name": "r²SCAN, with Bader's analysis of the density", "program": "our DFT code", "known_error": "In our tests on over 100 crystals, our DFT code's and VASP's mean charges of an element differed by 0.01 e in the median, and by about 0.3 e at most, in perchlorates, where our DFT code's match a calculation with all the electrons."}, "notes": ["A Bader charge is not an oxidation state: in a salt it's usually smaller, and in an alloy it also counts how the atoms share the space.", "Our own script averages the atoms' charges, and gives any maximum of the density on a bond between two like atoms of a non-metal or metalloid to those atoms.", "Electrons between the atoms, as in an electride, count as an atom's unless the density has a maximum there.", "The values leave out spin–orbit coupling."], "values": {"mean_charges_e": {"V": 1.19, "Mo": 0.78, "Ir": -0.99}, "mean_basin_volumes_Å3": {"V": 9.1, "Mo": 12.9, "Ir": 17.4}}, "structure": {"cell": {"a": 3.865, "c": 3.806}, "sites": [["V", "1a", 0, 0, 0], ["Mo", "1c", 0.5, 0.5, 0], ["Ir", "2e", 0, 0.5, 0.5]], "relaxed_in": "r²SCAN", "starting_structure": "a calculated one from the Alexandria database"}, "ground_state": {"method": "r²SCAN", "program": "our DFT code", "energy_above_hull_meV_per_atom": 53, "magnetic_order": "none"}, "run_times": {"this_property": ["Our DFT code, r²SCAN single point with Bader charges (4 atoms, 3,456 k-points): 27 s on 4 vCPUs (AMD EPYC)."]}}